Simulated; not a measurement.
{"formula": "Cs2KPa2O7", "space_group": "I4/mmm", "property": "band gap", "method": {"name": "HSE06, without phonons or spin–orbit coupling", "program": "dft", "known_error": "We have no test on such magnets, and in our tests on 44 magnetic insulators of 3d metals HSE06 missed the measured gap by 0.7 eV on average."}, "notes": ["The least direct gap is taken within one spin.", "Spin–orbit coupling, which is left out, may narrow this gap, as it does those of UO₃'s forms by 0.4 to 1.0 eV (Wei et al., 2025).", "Without it, HSE06's gaps for four of those are 0.3 to 1.3 eV wider than the measured ones.", "HSE06 with spin–orbit coupling isn't set up here for magnets.", "Coordinates of k are in the reciprocal axes of the conventional cell.", "The remaining notes are on the crystal's structure and ground state.", "Few compounds of Pa have been made, so a missing competing phase is likelier than usual.", "Without a U, r²SCAN can turn an insulating oxide or halide with moments into a metal.", "r²SCAN can give a metal moments that are too large, or that the real one lacks, and can choose the wrong order."], "caution": "The crystal's structure or ground state is in some doubt; see the notes after the results.", "values": {"band_gap_eV": 0.11, "gap_type": "indirect", "valence_top_at": "zone-boundary point k = (0, 0, 1)", "conduction_bottom_at": "zone-boundary point k = (0.5, 0.5, 0.5)", "least_direct_gap_eV": 0.42, "least_direct_gap_at": "zone-boundary point k = (0.5, 0.5, 0.5)", "band_gap_with_spin_orbit_eV": null, "sizes_of_the_largest_moments_within_atomic_spheres_μB": {"O": 0.22}}, "structure": {"cell": {"a": 4.404, "c": 23.776}, "sites": [["Cs", "4e", 0, 0, 0.1919], ["K", "2a", 0, 0, 0], ["Pa", "4e", 0, 0, 0.4089], ["O", "2b", 0, 0, 0.5], ["O", "4e", 0, 0, 0.324], ["O", "8g", 0, 0.5, 0.0888]], "relaxed_in": "r²SCAN", "starting_structure": "a calculated one from the Alexandria database"}, "ground_state": {"method": "r²SCAN", "program": "dft", "energy_above_hull_meV_per_atom": 34, "band_gap_eV": 0.0, "band_gap_with_spin_orbit_eV": 0.0, "magnetic_order": "ferromagnetic", "kind_of_order_is_decided_in_this_method": false}, "notes_on_the_results": {"notes": ["Both edges belong to the minority spin.", "The remaining notes are on the crystal's structure and ground state.", "The magnetic order is undecided, since no order with opposed spins was tried.", "The ground state's Fermi level lies about 0.5 eV below a gap of about 3.2 eV, with 1 hole between them for every 12 atoms.", "The moments vanish in a run with spin–orbit coupling, so the magnetic order that is given may exist only without it."]}, "run_times": {"this_property": ["HSE06 single point with band energies, 2 runs (12 atoms, 72 k-points, spin-polarised): 5.2 min (bands at 3 k-points) and 6.0 min (bands at 6 k-points) on 16 vCPUs (Intel Xeon).", "PBEsol+U single point (12 atoms, 25 k-points, spin-polarised): 20 s on 4 vCPUs (Intel Xeon).", "HSE06 single point (12 atoms, 72 k-points, spin-polarised): 1.9 min on 16 vCPUs (Intel Xeon).", "Together these used 3.5 vCPU-hours."]}}